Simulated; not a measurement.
{"formula": "ScO", "space_group": "Pmmn", "property": "surface energy and work function", "of": {"face": "(0 1 0)", "termination": "half a plane of ScO, with O at 1.45 Å beneath it as cut"}, "method": {"name": "r²SCAN on a slab", "program": "dft", "known_error": "In our r²SCAN tests, work functions were 0.2 eV too low on average and up to 0.7 (37 faces of 16 crystals), and five elements' mean surface energies within 21% of measurement; compounds' are untested."}, "notes": ["The surface stress is rough: in our test on one face of a metal, it went from 0.8 to 1.9 N/m with the mesh and the thickness.", "The cut leaves half of one plane on each side, and a face that ends in a whole plane can have very different values.", "The cut breaks 17.7 Sc–Sc (3.33 to 3.35 Å) and 11.8 Sc–O (2.09 to 2.12 Å) bonds per nm², for the two new faces together.", "The slab is bare and stoichiometric. A learned potential (PET-OMat) chose its cut and starting positions, from which r²SCAN relaxed it. A reconstruction may have been missed, and no other thickness was tried."], "values": {"surface_energy_J_per_m2": 1.22, "work_function_eV": 3.16, "tensile_surface_stress_averaged_over_directions_N_per_m": -0.3, "outer_atoms_move_out_from_slab_middle_A": {"O": -0.05, "Sc": -0.23}}, "structure": {"origin_choice": 2, "cell": {"a": 3.446, "b": 10.207, "c": 4.911}, "sites": [["Sc", "2a", 0.25, 0.25, 0.1835], ["Sc", "4e", 0.25, 0.5732, 0.273], ["O", "2b", 0.25, 0.75, 0.0457], ["O", "4e", 0.25, 0.1079, 0.49]], "relaxed_in": "r²SCAN", "starting_structure": "a calculated one from the Alexandria database", "slab": {"atoms": 48, "thickness_A": 20.4, "surface_cell": {"a": 3.45, "b": 9.82, "gamma": 90.0}}}, "ground_state": {"method": "r²SCAN", "program": "dft", "energy_above_hull_meV_per_atom": 76, "magnetic_order": "none"}, "notes_on_the_results": {"notes": ["Another cut of this face gives 1.14 J/m², as the mean of its two sides."]}, "run_times": {"this_property": ["The learned potential PET-OMat, first guess at the structure, which DFT may not use (12 atoms): 10 s on 4 vCPUs (Intel Xeon).", "The learned potential PET-OMat, screening and relaxations of candidate slabs, 3 runs (at most 112 atoms): from 42 s (1 face) to 5.6 min (13 faces) on 16 vCPUs, summing to 8.8 min.", "r²SCAN relaxation in a fixed cell (48 atoms, 28 k-points, cell with vacuum, 9 steps): 76 s on 16 vCPUs (AMD EPYC).", "r²SCAN single point, 2 runs: 17 s (12 atoms, 1,380 k-points) and 46 s (48 atoms, 60 k-points, cell with vacuum) on 16 vCPUs (AMD EPYC).", "r²SCAN single point (12 atoms, 1,232 k-points): 64 s on 4 vCPUs (Intel Xeon Platinum 8259CL).", "r²SCAN relaxation in a fixed cell (24 atoms, 88 k-points, cell with vacuum, 6 steps): 2.1 min on 4 vCPUs (Intel Xeon 6975P-C).", "r²SCAN relaxation in a fixed cell, 2 runs (cell with vacuum): 1.7 min (48 atoms, 44 k-points, 8 steps) and 1.9 min (72 atoms, 24 k-points, 7 steps) on 16 vCPUs (AMD EPYC).", "r²SCAN single point (24 atoms, 176 k-points, cell with vacuum): 83 s on 4 vCPUs (AMD EPYC 9R45).", "r²SCAN single point, 4 runs: from 32 s (24 atoms, 672 k-points) to 1.8 min (72 atoms, 48 k-points, cell with vacuum) on 16 vCPUs (AMD EPYC), summing to 4.2 min.", "Together these used 5.4 vCPU-hours.", "These runs were for 4 cuts of its faces together."]}}